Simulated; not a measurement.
{"formula": "Mg6Pt2Au", "space_group": "P-3m1", "property": "electric field gradients and quadrupole couplings", "method": {"name": "r²SCAN", "program": "dft", "known_error": "These runs use's own PAW data, which differ from the ground state's."}, "notes": ["The gradients are for atoms at rest. Vzz is the tensor's principal value of largest size. A coupling is the size of eQVzz/h, for the isotope's tabulated quadrupole moment Q (Stone, IAEA, INDC(NDS)-0833, 2021). A site's number counts its element's sites in the structure's order.", "Spin–orbit coupling is left out, which can move the gradients at and beside Pt and Au. In our tests it moved some heavy elements' by next to nothing, and Bi's in Bi₂Se₃ by over half."], "caution": "Some of these results are doubtful; see the notes after them.", "values": {"sites": {"Mg1": {"Vzz_1e21_V_per_m2": 1.61, "asymmetry": 0.0, "isotope": "25Mg", "quadrupole_coupling_size_MHz": 7.76, "highest_NQR_line_MHz": 2.33}, "Mg2": {"Vzz_1e21_V_per_m2": 0.64, "asymmetry": 0.0, "isotope": "25Mg", "quadrupole_coupling_size_MHz": 3.06, "highest_NQR_line_MHz": 0.918}, "Mg3": {"Vzz_1e21_V_per_m2": -1.59, "asymmetry": 0.0, "isotope": "25Mg", "quadrupole_coupling_size_MHz": 7.63, "highest_NQR_line_MHz": 2.29}, "Pt": {"Vzz_1e21_V_per_m2": null}, "Au": {"Vzz_1e21_V_per_m2": 4.25, "asymmetry": 0.0, "Vzz_axis": "along c (towards a neighbouring Mg)", "isotope": "197Au", "quadrupole_coupling_size_MHz": 56.2, "highest_NQR_line_MHz": 28.1}}}, "structure": {"cell": {"a": 4.58, "c": 8.922}, "sites": [["Mg", "2c", 0, 0, 0.294], ["Mg", "2d", "1/3", "2/3", 0.0939], ["Mg", "2d", "1/3", "2/3", 0.429], ["Pt", "2d", "1/3", "2/3", 0.7266], ["Au", "1a", 0, 0, 0]], "relaxed_in": "r²SCAN", "starting_structure": "a calculated one from the Alexandria database"}, "ground_state": {"method": "r²SCAN", "program": "dft", "energy_above_hull_meV_per_atom": 66, "magnetic_order": "none"}, "notes_on_the_results": {"notes": ["In 10²¹ V/m², Vzz comes out as −0.51 (asymmetry 0.00) at Pt. That isn't given as a value, since it changes much with the k-points.", "By Löwdin's projections in the DFT code, Au's d orbitals hold 9.85 electrons, and dxy + dx²−y² − (dxz + dyz)/2 − dz² is 0.00, with z along the axis of Vzz. These counts move charge from anions to cations, so they compare only between sites with like neighbours, and to about 0.03 electron. A positive imbalance makes Vzz more positive, but uneven p orbitals, which aren't counted, often outweigh it.", "The gradient at Au is less sure than the known error says. Those of linear gold(I) were 11 to 38% too small, and those of square-planar gold(III) up to 1.9 mm/s off, most of all where the measured one is near zero.", "At Mg1, Mg2 and Mg3, a coarser mesh of k-points may change the gradient by up to a quarter, or by 0.04 × 10²¹ V/m² where it is small."]}, "run_times": {"this_property": ["r²SCAN single point with electric field gradients (9 atoms, 2,916 k-points): 2.4 min on 4 vCPUs (Intel Xeon).", "r²SCAN single point with electric field gradients on a coarser k-mesh as a check (9 atoms, 1,344 k-points): 72 s on 4 vCPUs (Intel Xeon).", "r²SCAN single point (9 atoms, 726 k-points): 25 s on 4 vCPUs (AMD EPYC).", "Together these used 16 vCPU-minutes."]}}